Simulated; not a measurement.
{"material": "amorphous SiO₂/largely crystalline HfO₂ with an oxide layer of W", "family": "dipole layers between amorphous silica and largely crystalline hafnia", "design": {"dopant": "W", "codopant": null, "share": 50}, "added_cations_1e14_per_cm2": {"W": 7.26}, "method": "Learned potentials made this structure. NEP89 quenched the two films, and PET-MAD relaxed them, and then, with every mass set to 25 u, melted the middle of the stack at 5000 K, held it at 3200 K for 4.5 ps, cooled it to 1400 K in 9 ps and then to 100 K, and relaxed it. r²SCAN at 500 eV (PAW, Γ point, dipole correction) then relaxed it for up to 12 steps, towards 0.12 eV/Å. Atoms tagged 0 stayed where the potentials put them, and those tagged 2 moved as one body. The undoped stacks' and crystalline oxides' values were calculated beforehand in the DFT code, with the same PAW files. A threshold shift is the vacuum step of a blank, which is the same stack with a layer of HfO₂, less this stack's.", "check_against_measurements": "This method missed its check: for six elements, differences between mean shifts were 0.32 V off, where 0.25 was allowed and predicting no change gives 0.44. That supports a large change's direction, and not its size. The other quantities are unchecked. No measured shift was compared for W.", "limits": "There is no silicon channel, gate metal or fixed charge, and the layer was put at the interface by hand. The potentials have no explicit long-range electrostatics. PET-MAD's energies favour large dipoles more than r²SCAN's do, so it probably exaggerates differences between layers. The slab's free faces can set its gap. The melt's height is fixed by an assumed volume for each oxide, which the added thickness mostly repeats.", "note": "This is one small glass. Its step scatters from glass to glass by 0.6 to 1.2 V, depending on the layer, so only the mean of many is a prediction. A state's shares are as the DFT code divides it among the atoms, and another division would give other shares.", "zero_of_the_shifts": "The blank only adds HfO₂ to HfO₂, which should shift nothing, yet its vacuum step lies 0.26 ± 0.05 V from that of the stack with no layer, for an unknown cause. So the zero of these shifts is unsure by about that much, and those from the blank were mostly more negative than the measured ones. This layer's mean shift is negative from the blank and positive from the stack with no layer, so the calculation doesn't show which way it moves a threshold.", "threshold_shift_of_all_cells_V": {"mean": -0.239, "standard_error": 0.08, "cells": 127, "mean_from_the_stack_with_no_layer": 0.022}, "r2SCAN": {"vacuum_step_hafnia_less_silica_eV": -1.899, "slab_gap_eV": 2.826, "highest_filled_state_shares": {"Si": 0.0, "O": 0.94, "Hf": 0.05, "W": 0.0}, "lowest_empty_state_shares": {"Si": 0.0, "O": 0.36, "Hf": 0.06, "W": 0.58}, "threshold_shift_V": -0.033, "largest_force_left_eV_per_angstrom": 0.086, "dopants": {"W": {"effective_coordination_number": 4.37, "oxygen_bond_angstrom": 1.823, "share_of_its_oxygens_on_Si": 0.06, "share_of_its_oxygens_on_Hf": 0.48}}, "Si_O_Si_bridges": 47, "oxygens_on_one_Si": 2, "O_O_bonds": 0}, "structure_from_the_learned_potentials": {"cell_angstrom": [10.5, 10.5, 31.0], "elements": "Si O O O O Si Si O O O Si O Si O O Si Si O Si Si O O O O O O O Si O O Si O O O O O O O Si O Si Si O O Si O Si O O O O Si O O O O Si O O O Si O O Si O O Si O O Si Si Si O Hf Hf O O O O O O O O Hf O Hf O O O O O Hf O Hf O Hf O O O O O Hf Hf O O Hf Hf O O O O O Hf Hf O O O O Hf Hf O O O O Hf Hf O O O O Hf Hf O O Hf Hf O Hf Hf O O O Hf O O O O W W O O O O O O W W O O W O O O W O O O W O W O O O O O O", "tags": "00000101101101110010101010110010110000110110010101101101111000011010010022122212111111222121212112212111221211122211112212211211122222211221221111111111111111111111111111111111", "positions_angstrom": [[2.89, 8.423, 5.895], [7.888, 6.806, 6.243], [8.286, 2.009, 7.221], [9.665, 8.575, 5.747], [4.387, 8.602, 5.32], [9.205, 1.994, 12.51], [6.776, 9.222, 8.776], [4.134, 3.403, 9.829], [0.298, 5.178, 12.676], [8.072, 8.752, 7.913], [10.418, 8.606, 11.268], [0.522, 5.18, 10.088], [1.938, 3.24, 6.962], [7.282, 0.038, 9.588], [8.521, 6.284, 13.524], [9.639, 5.973, 9.862], [1.843, 8.073, 8.436], [3.144, 2.26, 6.482], [8.071, 7.82, 13.197], [1.388, 6.0, 6.437], [6.08, 2.083, 10.646], [4.971, 0.527, 5.73], [1.271, 8.296, 12.139], [1.742, 9.541, 5.538], [8.671, 5.472, 11.079], [8.966, 5.626, 8.431], [10.068, 7.543, 10.069], [9.168, 5.092, 12.606], [0.643, 9.047, 7.895], [0.4, 2.81, 6.658], [0.465, 1.058, 10.186], [2.182, 4.626, 6.199], [4.101, 8.197, 11.826], [8.801, 3.52, 12.917], [7.006, 9.18, 5.485], [5.868, 2.868, 6.174], [1.496, 6.551, 7.968], [10.315, 5.756, 6.139], [2.618, 7.716, 11.426], [6.135, 8.254, 9.942], [8.16, 8.385, 6.318], [6.797, 0.701, 10.991], [7.978, 1.094, 11.982], [10.125, 0.452, 6.267], [8.85, 5.644, 6.808], [2.063, 1.408, 10.076], [0.329, 9.528, 6.357], [2.374, 8.213, 9.91], [4.987, 1.571, 8.234], [10.312, 2.025, 11.33], [2.559, 6.119, 11.594], [9.874, 1.693, 7.239], [0.135, 10.054, 10.621], [5.812, 10.156, 11.73], [2.157, 7.042, 5.46], [6.607, 7.762, 12.512], [5.645, 8.557, 11.487], [2.092, 3.62, 11.323], [9.129, 8.55, 12.21], [5.635, 9.435, 7.65], [4.702, 1.822, 6.641], [6.578, 3.609, 8.536], [3.113, 8.473, 7.512], [1.365, 5.035, 11.467], [8.613, 5.864, 18.563], [1.97, 3.516, 8.547], [2.585, 2.961, 9.938], [10.328, 1.296, 8.724], [8.047, 4.34, 6.344], [5.471, 2.699, 9.307], [7.188, 3.207, 7.066], [5.518, 9.542, 6.036], [3.462, 2.126, 23.853], [10.461, 0.656, 25.246], [1.772, 7.511, 20.497], [6.957, 2.126, 23.857], [5.206, 4.613, 25.623], [5.212, 7.054, 25.674], [5.257, 8.814, 21.978], [5.213, 9.863, 25.619], [3.452, 6.968, 16.043], [1.461, 5.577, 16.865], [6.924, 1.628, 20.638], [3.493, 10.216, 21.535], [3.616, 3.591, 20.04], [10.487, 4.934, 21.558], [10.458, 4.654, 23.666], [10.456, 7.377, 23.86], [10.466, 9.905, 23.662], [3.684, 1.228, 20.002], [1.714, 9.86, 25.617], [5.068, 7.544, 20.244], [3.459, 4.654, 23.667], [3.441, 4.951, 21.562], [10.459, 2.128, 23.86], [6.975, 5.105, 21.536], [1.723, 8.798, 22.08], [3.46, 7.375, 23.863], [8.707, 4.613, 25.621], [8.602, 8.796, 21.767], [6.964, 7.373, 23.854], [1.801, 2.359, 20.166], [8.895, 7.415, 20.046], [1.743, 6.072, 21.955], [1.714, 1.802, 25.669], [3.462, 0.656, 25.244], [10.09, 9.953, 18.307], [8.705, 7.058, 25.68], [6.055, 6.727, 15.44], [5.145, 6.054, 21.788], [8.615, 3.535, 21.881], [3.466, 9.9, 23.662], [6.96, 5.907, 25.25], [8.708, 3.243, 24.148], [5.095, 3.431, 22.061], [3.382, 8.857, 20.074], [8.243, 0.578, 18.786], [1.751, 0.828, 21.622], [6.958, 0.658, 25.248], [8.709, 8.493, 24.145], [8.54, 3.031, 18.329], [1.707, 4.61, 25.622], [8.713, 9.866, 25.613], [0.012, 0.995, 19.804], [8.893, 2.252, 20.218], [1.709, 8.491, 24.145], [1.717, 2.98, 18.134], [4.596, 10.007, 17.635], [8.68, 8.616, 18.495], [5.207, 1.806, 25.676], [5.208, 3.245, 24.148], [5.212, 8.491, 24.146], [1.703, 7.052, 25.675], [6.96, 9.903, 23.665], [10.455, 5.906, 25.251], [6.994, 10.264, 21.618], [1.815, 3.5, 21.939], [1.71, 3.244, 24.146], [3.456, 5.905, 25.253], [2.43, 9.286, 15.815], [8.707, 1.806, 25.675], [6.961, 4.651, 23.666], [0.027, 10.209, 21.589], [0.051, 3.508, 20.153], [8.068, 8.967, 14.398], [0.19, 8.905, 20.059], [3.37, 6.341, 19.999], [1.628, 7.396, 16.224], [5.186, 2.394, 20.47], [1.725, 0.109, 18.14], [0.682, 7.359, 14.817], [8.795, 6.024, 21.726], [5.15, 0.899, 21.854], [9.655, 0.186, 16.415], [6.32, 3.902, 19.999], [8.514, 0.182, 15.019], [3.036, 0.057, 16.947], [6.243, 4.704, 17.211], [5.241, 7.116, 18.13], [8.057, 4.556, 17.524], [8.902, 4.669, 16.044], [1.337, 3.347, 15.235], [9.661, 1.002, 13.777], [6.541, 0.109, 18.231], [8.842, 0.795, 21.768], [6.946, 6.814, 20.29], [5.748, 1.703, 18.443], [2.174, 3.857, 16.627], [3.174, 1.675, 16.285], [5.042, 6.113, 16.662], [0.173, 6.355, 20.029], [7.367, 1.438, 14.963], [6.246, 9.503, 19.727], [3.873, 4.498, 16.355], [7.04, 10.107, 16.622], [0.738, 8.222, 17.545]]}, "structure_after_r2SCAN": {"cell_angstrom": [10.5, 10.5, 31.0], "elements": "Si O O O O Si Si O O O Si O Si O O Si Si O Si Si O O O O O O O Si O O Si O O O O O O O Si O Si Si O O Si O Si O O O O Si O O O O Si O O O Si O O Si O O Si O O Si Si Si O Hf Hf O O O O O O O O Hf O Hf O O O O O Hf O Hf O Hf O O O O O Hf Hf O O Hf Hf O O O O O Hf Hf O O O O Hf Hf O O O O Hf Hf O O O O Hf Hf O O Hf Hf O Hf Hf O O O Hf O O O O W W O O O O O O W W O O W O O O W O O O W O W O O O O O O", "tags": "00000101101101110010101010110010110000110110010101101101111000011010010022122212111111222121212112212111221211122211112212211211122222211221221111111111111111111111111111111111", "positions_angstrom": [[2.89, 8.423, 5.895], [7.888, 6.806, 6.243], [8.286, 2.009, 7.221], [9.665, 8.575, 5.747], [4.387, 8.602, 5.32], [9.182, 1.97, 12.532], [6.776, 9.222, 8.776], [4.129, 3.396, 9.831], [0.279, 5.142, 12.672], [8.072, 8.752, 7.913], [10.407, 8.596, 11.257], [0.512, 5.155, 10.088], [1.938, 3.24, 6.962], [7.282, 0.032, 9.599], [8.515, 6.271, 13.526], [9.636, 5.961, 9.862], [1.843, 8.073, 8.436], [3.144, 2.26, 6.482], [8.06, 7.805, 13.184], [1.388, 6.0, 6.437], [6.079, 2.079, 10.645], [4.971, 0.527, 5.73], [1.257, 8.294, 12.138], [1.742, 9.541, 5.538], [8.666, 5.464, 11.08], [8.966, 5.626, 8.431], [10.074, 7.526, 10.063], [9.151, 5.071, 12.606], [0.643, 9.047, 7.895], [0.4, 2.81, 6.658], [0.449, 1.051, 10.189], [2.182, 4.626, 6.199], [4.092, 8.178, 11.82], [8.774, 3.501, 12.925], [7.006, 9.18, 5.485], [5.868, 2.868, 6.174], [1.496, 6.551, 7.968], [10.315, 5.756, 6.139], [2.603, 7.708, 11.428], [6.135, 8.248, 9.939], [8.16, 8.385, 6.318], [6.782, 0.693, 10.998], [7.945, 1.075, 12.021], [10.125, 0.452, 6.267], [8.85, 5.644, 6.808], [2.048, 1.403, 10.085], [0.329, 9.528, 6.357], [2.365, 8.203, 9.913], [4.987, 1.571, 8.234], [10.28, 2.001, 11.342], [2.533, 6.113, 11.6], [9.874, 1.693, 7.239], [0.12, 10.044, 10.612], [5.788, 10.146, 11.72], [2.157, 7.042, 5.46], [6.592, 7.755, 12.513], [5.634, 8.546, 11.479], [2.093, 3.61, 11.328], [9.108, 8.528, 12.186], [5.635, 9.435, 7.65], [4.702, 1.822, 6.641], [6.578, 3.609, 8.536], [3.113, 8.473, 7.512], [1.352, 5.017, 11.468], [8.657, 5.617, 18.521], [1.97, 3.516, 8.547], [2.579, 2.952, 9.938], [10.328, 1.296, 8.724], [8.047, 4.34, 6.344], [5.47, 2.699, 9.306], [7.188, 3.207, 7.066], [5.518, 9.542, 6.036], [3.479, 1.861, 23.862], [10.478, 0.39, 25.256], [1.795, 7.236, 20.502], [6.975, 1.86, 23.867], [5.224, 4.348, 25.632], [5.23, 6.789, 25.683], [5.282, 8.554, 21.987], [5.231, 9.597, 25.628], [3.539, 6.813, 16.067], [1.563, 5.334, 16.835], [6.945, 1.343, 20.657], [3.515, 9.942, 21.546], [3.639, 3.313, 20.055], [10.508, 4.666, 21.567], [10.476, 4.388, 23.675], [10.473, 7.112, 23.87], [10.484, 9.639, 23.671], [3.728, 0.951, 20.008], [1.731, 9.594, 25.626], [5.103, 7.265, 20.253], [3.476, 4.389, 23.677], [3.464, 4.685, 21.568], [10.477, 1.863, 23.869], [6.996, 4.83, 21.547], [1.745, 8.535, 22.084], [3.477, 7.109, 23.873], [8.725, 4.348, 25.631], [8.617, 8.526, 21.776], [6.981, 7.108, 23.864], [1.821, 2.102, 20.161], [8.921, 7.136, 20.034], [1.765, 5.812, 21.965], [1.731, 1.536, 25.679], [3.48, 0.39, 25.254], [10.134, 9.684, 18.304], [8.723, 6.792, 25.69], [6.12, 6.578, 15.442], [5.165, 5.792, 21.798], [8.626, 3.267, 21.891], [3.483, 9.634, 23.672], [6.977, 5.642, 25.259], [8.725, 2.978, 24.158], [5.125, 3.172, 22.072], [3.409, 8.584, 20.091], [8.266, 0.308, 18.811], [1.775, 0.566, 21.608], [6.976, 0.392, 25.258], [8.726, 8.228, 24.155], [8.545, 2.773, 18.344], [1.724, 4.344, 25.631], [8.731, 9.601, 25.623], [0.027, 0.719, 19.799], [8.909, 1.976, 20.222], [1.726, 8.225, 24.155], [1.716, 2.799, 18.146], [4.613, 9.786, 17.64], [8.728, 8.355, 18.485], [5.225, 1.541, 25.685], [5.226, 2.98, 24.157], [5.23, 8.226, 24.156], [1.721, 6.787, 25.685], [6.978, 9.638, 23.674], [10.472, 5.64, 25.261], [7.025, 9.977, 21.628], [1.836, 3.241, 21.944], [1.728, 2.978, 24.155], [3.474, 5.64, 25.262], [2.47, 9.141, 15.83], [8.725, 1.541, 25.684], [6.978, 4.386, 23.676], [0.054, 9.942, 21.592], [0.065, 3.222, 20.18], [8.074, 8.95, 14.382], [0.21, 8.632, 20.067], [3.394, 6.066, 20.004], [1.707, 7.132, 16.244], [5.218, 2.107, 20.493], [1.797, -0.095, 18.182], [0.822, 7.146, 14.8], [8.822, 5.754, 21.727], [5.165, 0.646, 21.892], [9.698, 0.036, 16.44], [6.338, 3.634, 20.014], [8.532, 0.137, 15.071], [3.075, -0.11, 16.958], [6.348, 4.474, 17.105], [5.309, 6.838, 18.146], [8.145, 4.293, 17.479], [9.058, 4.364, 16.039], [1.382, 3.129, 15.226], [9.637, 0.984, 13.807], [6.567, -0.13, 18.248], [8.873, 0.525, 21.778], [6.978, 6.53, 20.296], [5.779, 1.468, 18.463], [2.275, 3.56, 16.606], [3.21, 1.563, 16.357], [5.126, 5.898, 16.64], [0.2, 6.072, 20.032], [7.398, 1.405, 15.14], [6.269, 9.227, 19.734], [3.942, 4.316, 16.32], [7.065, 9.91, 16.631], [0.825, 7.994, 17.558]]}, "run_times": ["melt and quench of 2 cells with the learned potential PET-MAD, 64 runs (176 atoms): 2,266 to 5,828 s each on 4 vCPUs (AMD EPYC, Intel Xeon).", "r²SCAN relaxation, 126 runs (176 atoms): 113 to 816 s each on 16 vCPUs (AMD EPYC, Intel Xeon).", "HSE06 single point, 4 runs (176 atoms): 574 to 992 s each on 16 vCPUs (AMD EPYC, Intel Xeon).", "r²SCAN relaxation (176 atoms): 554 s on 16 vCPUs (AMD EPYC)."]}